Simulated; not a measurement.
{"formula": "Sr3Fe2PdO9", "space_group": "P-3m1", "property": "phonon spectrum", "method": {"name": "harmonic phonons by finite displacements in r²SCAN+U", "program": "Our DFT code for the forces and phonopy 4.13 for the interpolation, with our own scripts for the force constants and sums", "known_error": "In our tests of r²SCAN, 11 of 136 crystals with a measured structure had an imaginary mode, and in 7 crystals whose lowest mode was at 20i to 73i cm⁻¹, VASP's lay within 9 cm⁻¹ of it."}, "notes": ["The force constants are from frozen waves at 4 distinct wavevectors, on a superlattice that is at least 10 Å across.", "The electrons are smeared by 0.15 eV, which weakens any anomaly that comes from the Fermi surface.", "The zone's boundary is listed only where a wave doubles the cell.", "r²SCAN can invent an imaginary mode in a magnetic metal: in our test it gave a stable ferromagnet (hcp Co) a large one, in two programs.", "The k-points can move a metal's low modes far: in our tests a denser mesh raised one by half in one metal, and made a large imaginary one real in another.", "The dispersion's lines are in the reciprocal axes of the conventional cell, and run from Γ up to the wave that doubles the primitive cell. A point with * is interpolated, which is least sure for the lowest branches, and can make a real mode imaginary.", "A negative frequency is an imaginary one.", "The remaining notes are on the crystal's structure and ground state.", "r²SCAN+U can choose the wrong magnetic order, or give one to a crystal that really has none."], "caution": "Some of these results are doubtful; see the notes after them.", "values": {"has_imaginary_modes": true, "most_imaginary_frequency_cm-1": -117, "most_imaginary_at": "A", "highest_frequency_cm-1": 644, "optical_frequencies_at_gamma_cm-1": [-46, 64, 68, 68, 71, 71, 121, 126, 128, 128, 133, 133, 146, 147, 147, 192, 192, 193, 215, 215, 235, 282, 282, 282, 297, 297, 305, 315, 315, 350, 367, 367, 377, 377, 391, 402, 557, 557, 560, 592, 592, 640], "frequencies_at_zone_boundary_cm-1": {"A": [-117, -116, -116, 76, 76, 83, 83, 120, 120, 138, 138, 138, 139, 146, 146, 165, 165, 176, 196, 222, 222, 228, 250, 250, 251, 251, 257, 257, 280, 321, 333, 333, 342, 373, 373, 379, 420, 420, 455, 527, 527, 604, 610, 610, 630], "M": [-90, 95, 99, 103, 106, 107, 119, 120, 123, 123, 144, 148, 150, 156, 165, 176, 199, 208, 218, 228, 231, 237, 238, 241, 255, 256, 271, 272, 275, 310, 312, 322, 352, 358, 379, 380, 404, 419, 444, 523, 527, 587, 615, 625, 630], "L": [51, 74, 108, 109, 109, 114, 117, 121, 124, 127, 136, 143, 151, 154, 156, 158, 162, 212, 219, 221, 229, 231, 239, 239, 256, 271, 277, 280, 286, 310, 313, 319, 347, 358, 369, 374, 385, 404, 424, 538, 543, 566, 601, 620, 635]}, "dispersion_cm-1": {"(ζ, 0, 0)": {"ζ = 0": [-46, 0, 0, 0, 64, 68, 68, 71, 71, 121, 126, 128, 128, 133, 133, 145, 147, 147, 192, 192, 193, 215, 215, 235, 282, 282, 282, 297, 297, 305, 315, 315, 350, 367, 367, 377, 377, 391, 402, 557, 557, 560, 592, 592, 640], "ζ = 1/4*": [-74, 57, 60, 76, 104, 111, 115, 118, 120, 126, 126, 129, 133, 149, 150, 151, 155, 164, 188, 214, 219, 228, 238, 255, 256, 264, 268, 288, 296, 306, 317, 323, 342, 363, 388, 395, 396, 398, 420, 524, 534, 568, 608, 615, 634], "ζ = 1/2": [-90, 95, 99, 103, 106, 107, 119, 120, 123, 123, 144, 148, 150, 156, 165, 176, 199, 208, 218, 228, 231, 237, 238, 241, 255, 256, 271, 272, 275, 310, 312, 322, 352, 358, 379, 380, 404, 419, 444, 523, 527, 587, 615, 625, 630]}, "(ζ, ζ, 0)": {"ζ = 0": [-46, 0, 0, 0, 64, 68, 68, 71, 71, 121, 126, 128, 128, 133, 133, 145, 147, 147, 192, 192, 193, 215, 215, 235, 282, 282, 282, 297, 297, 305, 315, 315, 350, 367, 367, 377, 377, 391, 402, 557, 557, 560, 592, 592, 640], "ζ = 1/3*": [66, 68, 68, 106, 106, 107, 121, 121, 122, 125, 130, 130, 172, 172, 176, 210, 215, 215, 219, 225, 225, 233, 235, 235, 255, 255, 257, 294, 294, 295, 300, 332, 332, 376, 376, 386, 405, 420, 420, 534, 538, 538, 633, 639, 639], "ζ = 1/2": [-90, 95, 99, 103, 106, 107, 119, 120, 123, 123, 144, 148, 150, 156, 165, 176, 199, 208, 218, 228, 231, 237, 238, 241, 255, 256, 271, 272, 275, 310, 312, 322, 352, 358, 379, 380, 404, 419, 444, 523, 527, 587, 615, 625, 630]}, "(0, 0, ζ)": {"ζ = 0": [-46, 0, 0, 0, 64, 68, 68, 71, 71, 121, 126, 128, 128, 133, 133, 145, 147, 147, 192, 192, 193, 215, 215, 235, 282, 282, 282, 297, 297, 305, 315, 315, 350, 367, 367, 377, 377, 391, 402, 557, 557, 560, 592, 592, 640], "ζ = 1/4*": [-99, -87, -87, 46, 46, 82, 98, 98, 116, 119, 134, 134, 134, 140, 140, 153, 154, 154, 208, 208, 222, 222, 231, 232, 243, 266, 266, 290, 290, 322, 322, 328, 342, 371, 371, 389, 396, 396, 427, 542, 542, 578, 602, 602, 639], "ζ = 1/2": [-117, -116, -116, 76, 76, 83, 83, 120, 120, 138, 138, 138, 139, 146, 146, 165, 165, 176, 196, 222, 222, 228, 250, 250, 251, 251, 257, 257, 280, 321, 333, 333, 342, 373, 373, 379, 420, 420, 455, 527, 527, 604, 610, 610, 630]}}, "density_of_states": {"bin_width_cm-1": 40, "percent_of_modes": [1, 2, 11, 17, 7, 10, 10, 9, 5, 7, 5, 0, 0, 5, 1, 6, 0], "percent_imaginary": 2.2}, "mean_frequency_cm-1": null, "zero_point_energy_meV_per_atom": null, "vibrational_entropy_J_per_K_mol_atoms": null, "isochoric_heat_capacity_J_per_K_mol_atoms": null}, "structure": {"cell": {"a": 5.488, "c": 6.728}, "sites": [["Sr", "1a", 0, 0, 0], ["Sr", "2d", "1/3", "2/3", 0.3368], ["Fe", "2d", "1/3", "2/3", 0.8368], ["Pd", "1b", 0, 0, 0.5], ["O", "3e", 0.5, 0, 0], ["O", "6i", 0.1694, 0.8306, 0.6717]], "relaxed_in": "r²SCAN+U (U = 2.5 eV on Fe)", "starting_structure": "a calculated one from the Alexandria database"}, "ground_state": {"method": "r²SCAN+U", "program": "our DFT code", "energy_above_hull_meV_per_atom": 35, "magnetic_order": "ferromagnetic"}, "notes_on_the_results": {"notes": ["The imaginary modes weren't calculated again with more k-points, although too few can make one where the bands are steep.", "There are imaginary modes at 3 of the 4 wavevectors that were calculated. The lowest calculated mode is 117i cm⁻¹ at A. It has 100% of its kinetic energy on O, and moves the atoms mostly perpendicular to c. O moves furthest. So the crystal, as calculated, would distort at 0 K, unless zero-point motion prevents it. Heat can make such a structure stable, which harmonic phonons can't show.", "The sums over the modes don't count as values, since they need every mode to be real. With every imaginary mode, which is 2.2% of all, taken as a real one of the same size, the sums over the zone give a mean frequency of 270 cm⁻¹, a zero-point energy of 50.1 meV per atom, and at 298 K an entropy of 25.1 and a heat capacity of 21.2 J/(K·mol of atoms). The lowest gap in the spectrum runs from 455 to 494 cm⁻¹.", "It's calculated as a metal, without LO–TO splitting, so if the real crystal has a gap, the top of each band of modes may be too low.", "The forces are those of its calculated ferromagnetic order at 0 K.", "The remaining notes are on the crystal's structure and ground state.", "The crystal comes out as a metal with its U, which suits insulators: a U favours moments, and an order of charges or orbitals that would open a gap can be missed."]}, "run_times": {"this_property": ["Our DFT code, r²SCAN+U single point, 57 runs (spin-polarised): from 12 s (15 atoms, 288 k-points) to 1.9 min (30 atoms, 144 k-points) on 16 vCPUs (AMD EPYC), summing to 69 min.", "phonopy, phonon spectrum and thermal properties from given force constants (15 atoms): 2 s on 4 vCPUs (AMD EPYC).", "phonopy, phonon density of states from given force constants (15 atoms): 2 s on 4 vCPUs (AMD EPYC).", "phonopy, phonon dispersion from given force constants (15 atoms): 1 s on 4 vCPUs (AMD EPYC).", "Together these used 18 vCPU-hours."]}}